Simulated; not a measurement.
{"material": "amorphous La₃₁Te₆₉ oxide", "nominal_atomic_percent": {"La": 10.9, "O": 64.85, "Te": 24.25}, "how_its_cells_were_made": "The learned potential PET-MAD-S 1.6 cooled 6 melts of about 99 atoms (starting temperature 3300 to 3700 K) at 73 to 82 K/ps, with its pressure corrected to DFT's, to 45% of their starting temperature, and then to 300 K in a few ps. VASP, in r²SCAN+rVV10 without spin, then relaxed each glass's atoms and volume at 0 K. Springs kept the hot anions from pairing. So fast a quench leaves more disorder than a real glass has, and the composition may really crystallise or unmix.", "cell": "Number 5 of 6. One cell's values scatter about the glass's.", "atoms_in_the_cell": {"La": 10, "O": 63, "Te": 24}, "structure": {"method": "A learned potential's quench, last relaxed in r²SCAN+rVV10 by our DFT code.", "cubic_cell_side_angstrom": 11.729, "positions_angstrom": {"La": [[7.0, 2.34, 8.8], [6.27, 5.62, 11.43], [3.0, 1.3, 3.13], [8.77, 5.62, 6.81], [0.54, 6.72, 7.81], [11.48, 10.73, 2.23], [2.04, 0.21, 7.32], [10.61, 6.86, 3.68], [7.15, 3.07, 3.28], [4.66, 9.86, 1.73]], "O": [[2.99, 5.94, 7.88], [9.07, 11.71, 2.35], [6.97, 9.84, 2.47], [6.48, 5.26, 2.16], [1.27, 10.94, 9.51], [11.7, 9.19, 7.81], [11.29, 1.77, 8.67], [1.28, 2.26, 6.15], [5.49, 1.62, 4.04], [9.89, 6.92, 8.74], [11.32, 4.41, 7.76], [3.35, 7.94, 2.17], [4.4, 6.28, 9.91], [9.62, 9.25, 3.13], [6.85, 2.25, 1.06], [4.24, 7.38, 5.95], [8.9, 3.85, 8.71], [1.12, 5.97, 2.3], [1.19, 7.99, 9.78], [4.54, 10.81, 3.92], [0.36, 1.3, 2.85], [5.76, 2.85, 6.8], [9.01, 1.37, 10.03], [8.19, 7.27, 2.4], [4.6, 3.16, 2.12], [3.36, 9.79, 6.98], [8.23, 5.72, 4.36], [10.43, 11.27, 4.56], [4.6, 0.55, 1.38], [1.49, 7.72, 5.91], [9.63, 2.58, 3.4], [7.77, 7.78, 6.35], [6.49, 8.17, 0.46], [8.14, 1.02, 4.76], [7.84, 9.23, 8.88], [6.03, 3.6, 10.45], [8.77, 5.89, 11.32], [3.76, 0.54, 9.01], [11.64, 3.96, 4.24], [7.17, 6.61, 9.33], [5.75, 4.69, 4.63], [0.92, 9.9, 0.04], [1.26, 10.47, 5.42], [2.24, 11.12, 1.79], [2.74, 3.6, 4.21], [1.38, 5.3, 10.1], [3.66, 10.3, 11.25], [9.93, 5.1, 2.08], [9.07, 10.3, 6.75], [8.53, 3.46, 5.74], [3.66, 4.97, 0.17], [10.64, 6.47, 5.89], [3.59, 0.87, 5.66], [10.51, 11.41, 0.06], [9.97, 2.3, 0.75], [11.3, 11.62, 6.97], [8.92, 1.3, 7.38], [6.02, 0.64, 10.68], [5.67, 5.53, 7.32], [2.05, 3.11, 1.57], [10.66, 7.51, 0.85], [6.37, 0.05, 8.11], [0.67, 8.57, 2.83]], "Te": [[10.02, 0.29, 8.5], [8.64, 10.8, 3.93], [5.29, 0.21, 5.24], [3.19, 4.49, 2.06], [10.49, 5.71, 0.41], [11.23, 9.9, 6.02], [6.76, 6.49, 3.54], [0.11, 9.45, 9.89], [3.13, 4.81, 9.96], [4.76, 4.24, 6.14], [11.21, 2.91, 2.38], [4.55, 7.04, 7.87], [5.18, 11.14, 9.42], [1.34, 3.95, 5.46], [2.89, 8.84, 5.42], [5.16, 2.02, 0.29], [8.6, 7.64, 9.89], [1.62, 7.62, 1.49], [8.99, 0.76, 0.23], [9.63, 2.01, 5.42], [2.16, 11.36, 11.54], [7.43, 9.46, 7.03], [10.66, 3.55, 9.26], [8.07, 8.83, 1.32]]}}, "density": {"method": "The volume that VASP's r²SCAN+rVV10 gave after the learned potential's quench.", "known_error": "It was 4% from the measured density (root mean square) in 45 oxide glasses and dense films.", "g_per_cm3": 5.62}, "thermal_conductivity": {"method": "Calculated by the harmonic theory of Allen and Feldman, in r²SCAN+rVV10 without spin, by our plane-wave PAW DFT code. That relaxed the cell's atoms again at its volume, to 0.003 eV/Å, and found its force constants by perturbation theory, at 500 eV and Γ. They were interpolated to 4×4×4 wavevectors, with the long-ranged forces of the Born charges. A mode's diffusivity sums its couplings to the others by the heat flux, and we gave that sum's delta function a Gaussian's standard deviation of 0.87 meV, which is four spacings of the lower half of the modes. The modes have Bose–Einstein statistics, and the structure is frozen at every temperature. Anharmonicity, the long free paths of sound waves, any electrons' heat and a film's interfaces are left out.", "known_error": "It usually reads low, and it failed its check on films. For about 55 bulk oxide glasses at room temperature, it gave a median 0.8 of the measured value, and 0.65 to 1.1 for eight in ten. About a quarter of those were measured as diffusivities, which we multiplied by our own heat capacities. For 19 oxide and nitride films the median was 0.8 too, but that range was 0.5 to 1.6, and it predicted the changes between one laboratory's films no better than assuming none. In–Zn and In–Ga–Zn oxides read 0.45 to 0.75, and no oxide of Hf or Zr could be checked. Other temperatures are nearly unchecked, and the cold values can be much lower still, as Si₃N₄'s was at 100 K.", "cautions": ["Some of these results are doubtful; see the notes after them."], "at_300_k_w_per_m_k": 0.518, "along_x_y_and_z_at_300_k_w_per_m_k": [0.474, 0.516, 0.564], "by_temperature_w_per_m_k": {"100 K": 0.322, "150 K": 0.402, "200 K": 0.455, "250 K": 0.492, "300 K": 0.518, "400 K": 0.55, "500 K": 0.568, "600 K": 0.579}, "notes_on_the_results": {"cautions": ["In this cell, some interpolated modes away from Γ are imaginary, and are left out."]}}, "dielectric_response": {"method": "Perturbation theory in r²SCAN+rVV10 by our DFT code, on a shifted 2×2×2 mesh, with the ions' part from the harmonic modes at Γ. One soft mode can dominate that part in a cell.", "known_error": "These weren't themselves checked against measurements. In 356 oxide cells both constants were a median 2% above those of a method in VASP, whose static constant erred by about 25% against measured oxides. That one was 1.6 to 1.8 times too high for five of nine films with much La or Zr, and only 0.4 to 0.6 of the four highest measured constants, those of Nb₂O₅, SrTa₂O₆, LaLuO₃ and a bismuth borate.", "electronic_dielectric_constant": 4.24, "static_dielectric_constant": 21.3, "mean_born_charges_e": {"La": 4.34, "O": -2.17, "Te": 3.89}}, "run_times": ["r²SCAN+rVV10 relaxation, perturbation theory with a field and Allen–Feldman sums in our DFT code (97 atoms): 802 s on 16 vCPUs (AMD EPYC)."]}